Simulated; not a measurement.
{"formula": "Ca3Ga2", "space_group": "Immm", "property": "relaxed structure and formation energy", "method": {"name": "r²SCAN", "program": "dft", "known_error": "On alloys and other crystals with few anions or none in our tests, it missed measured formation enthalpies by 0.05 eV per atom and volumes by 1.5% on average. Its competing phases and elements may have used any of our builds. Put on one zero, their energies agreed within 0.13 meV per atom in nine of ten, but about one magnetic run in fifty ended in another state."}, "notes": ["A learned potential took the relaxation's first steps, and DFT finished it. No distortion of lower symmetry was looked for, except any that an order of spins or orbitals brings, so the crystal may be unstable against one.", "The hull is built from a list of measured and predicted phases of these elements, in the same method. Most of those were relaxed by a learned potential and then loosely by DFT, which in a few left the potential's cell as it was.", "The states at the Fermi level are averaged over about 0.1 eV.", "A label such as Ca1 counts that element's sites, in the structure's order.", "The formation energy is relative to fcc Ca and α-Ga."], "caution": "Some of these results are doubtful; see the notes after them.", "values": {"formation_energy_eV_per_atom": -0.441, "energy_above_hull_meV_per_atom": 21, "cohesive_energy_eV_per_atom": 2.83, "band_gap_eV": 0.0, "states_at_fermi_level_per_eV_per_atom": 0.43, "unenhanced_sommerfeld_coefficient_mJ_per_K2_per_mol_of_atoms": 1.02, "density_g_per_cm3": 3.18, "volume_Å3_per_atom": 27.1, "magnetic_order": "none", "dimensions_of_bonding": 3, "is_polar": false, "nearest_neighbours_Å": {"Ga–Ga": 2.51, "Ca–Ga": 3.18}, "neighbours": {"Ca1": "4 Ga at 3.27 Å and 8 Ca (4 at 3.41 and 4 at 3.79 Å)", "Ca2": "6 Ga (2 at 3.18 and 4 at 3.24 Å) and 5 Ca (1 at 3.35, 2 at 3.41 and 2 at 3.79 Å)", "Ga": "1 Ga at 2.51 Å and 8 Ca (2 at 3.18, 4 at 3.24 and 2 at 3.27 Å)"}, "lowest_mixture_of_other_formulas": [{"formula": "Ca8Ga7", "space_group": "P2_13", "share_of_atoms": 0.639, "formation_energy_eV_per_atom": -0.519, "structure_is_by_analogy": true}, {"formula": "Ca28Ga11", "space_group": "Imm2", "share_of_atoms": 0.361, "formation_energy_eV_per_atom": -0.362, "structure_is_from": "the Materials Project"}], "energy_above_that_mixture_meV_per_atom": 21}, "structure": {"cell": {"a": 4.951, "b": 6.795, "c": 8.055}, "sites": [["Ca", "2a", 0, 0, 0], ["Ca", "4j", 0.5, 0, 0.2919], ["Ga", "4h", 0, 0.1847, 0.5]], "relaxed_in": "r²SCAN", "before_relaxation": {"source": "a calculated one from the Alexandria database", "space_group": "Immm", "cell": {"a": 4.951, "b": 6.824, "c": 8.199}, "sites": [["Ca", "2a", 0, 0, 0], ["Ca", "4j", 0.5, 0, 0.2932], ["Ga", "4h", 0, 0.188, 0.5]]}}, "notes_on_the_results": {"notes": ["Another structure of this formula, one built by analogy with a form of Eu₃Ga₂, in space group C2/c, lies 12 meV per atom below the crystal. That structure has a formation energy of −0.453 eV per atom and 27.1 Å³ per atom, and is listed with 10 atoms in its primitive cell. On its own mesh of k-points, that structure's gap is zero in r²SCAN.", "No moments survive from a start with parallel spins."]}, "run_times": {"relaxation_and_ground_state": ["The learned potential PET-MAD, first guess at the structure, which DFT may not use (5 atoms): 14 s on 4 vCPUs (AMD EPYC).", "r²SCAN single point, 4 runs (5 atoms): from 8 s (288 k-points, light settings) to 13 s (600 k-points) on 4 vCPUs (AMD EPYC), summing to 42 s.", "r²SCAN relaxation (5 atoms, 288 k-points, 6 steps): 20 s on 4 vCPUs (AMD EPYC).", "r²SCAN single point with band energies (5 atoms, 360 k-points, bands at 286 k-points): 24 s on 4 vCPUs (AMD EPYC).", "Together these used 6.7 vCPU-minutes."]}}